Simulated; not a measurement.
{"formula": "NaTmGeO4", "space_group": "Pnma", "property": "dielectric response", "method": {"name": "r²SCAN perturbation theory, at 0 K", "program": "our DFT code", "known_error": "In our tests against measurements, in r²SCAN, electronic permittivities of main-group and closed-shell compounds were typically 4% too high (65 crystals), and static ones under 20 were 4% off (85, mostly measured at room temperature); in oxides with 4f in the core, three electronic ones were within 7% and four static ones under 30 were 1 to 22% off."}, "notes": ["The indices and the reflectance, at normal incidence, hold well below the gap and above the vibrations, and the polarisability is by Clausius and Mossotti's relation. A single permittivity is a mean over directions, and the single index and the reflectance follow from the mean electronic permittivity. The principal indices are listed lowest first, and the birefringence is their spread.", "Tensors have x along a and y in the plane of a and b, and a Born tensor is that of the atom at its site's listed position, with a row for each direction of the field. An element's sites are numbered in the structure's order.", "The listed frequencies are harmonic, at Γ and transverse, with each degenerate set given once. Stability away from Γ wasn't calculated.", "The remaining notes are on the crystal's structure and ground state.", "Tm is calculated as trivalent, with its 4f electrons held in the core, so their moment and levels are left out. Its PAW file is pslibrary's, regenerated with an added f projector that was set by agreement with VASP.", "Tm's empty 4f level may really lie below the conduction band, and narrow the gap.", "The gap in r²SCAN is usually too narrow, unless a real 4f level lies inside it."], "values": {"static_permittivity": 8.22, "electronic_permittivity": 3.07, "ionic_permittivity": 5.15, "refractive_index": 1.75, "principal_refractive_indices": [1.736, 1.744, 1.776], "birefringence": 0.04, "reflectance_below_the_gap": 0.075, "electronic_polarisability_Å3_per_formula_unit": 9.12, "static_permittivity_tensor": [[8.42, 0, 0], [0, 9.23, 0], [0, 0, 7.01]], "electronic_permittivity_tensor": [[3.15, 0, 0], [0, 3.04, 0], [0, 0, 3.02]], "born_charges_e": [{"site": "Na", "mean": 1.06, "tensor": [[1.03, -0.15, 0], [-0.1, 0.97, 0.06], [0.01, 0.02, 1.18]]}, {"site": "Tm", "mean": 3.71, "tensor": [[3.97, 0, 0.12], [0, 3.85, 0], [0.12, 0, 3.32]]}, {"site": "Ge", "mean": 3.08, "tensor": [[3.29, 0, 0.15], [0, 2.97, 0], [-0.14, 0, 2.97]]}, {"site": "O1", "mean": -1.94, "tensor": [[-3.05, 0, -0.07], [0, -1.39, 0], [-0.15, 0, -1.38]]}, {"site": "O2", "mean": -1.87, "tensor": [[-1.87, 0, -0.51], [0, -1.33, 0], [-0.59, 0, -2.41]]}, {"site": "O3", "mean": -2.02, "tensor": [[-1.68, 0.26, -0.31], [0.33, -2.54, -0.35], [-0.38, -0.29, -1.84]]}], "infrared_active_frequencies_cm-1": [110, 117, 126, 140, 154, 159, 168, 171, 200, 202, 211, 234, 245, 256, 260, 276, 287, 292, 301, 308, 322, 379, 391, 402, 425, 427, 465, 523, 650, 734, 735, 773, 782, 797, 848], "permittivity_that_each_adds": [0.13, 0.01, 0.0, 0.02, 0.61, 0.16, 0.3, 0.02, 0.0, 0.0, 0.0, 0.25, 0.41, 0.25, 0.04, 0.18, 0.05, 0.1, 0.2, 0.3, 0.26, 0.36, 0.39, 0.17, 0.01, 0.0, 0.3, 0.09, 0.22, 0.03, 0.12, 0.07, 0.09, 0.01, 0.01], "other_optical_frequencies_cm-1": [63, 70, 86, 107, 112, 112, 124, 136, 139, 161, 167, 176, 178, 184, 190, 201, 215, 218, 228, 258, 260, 289, 296, 300, 316, 321, 369, 374, 378, 386, 415, 416, 417, 433, 451, 471, 550, 650, 651, 651, 711, 716, 765, 785, 794, 807], "highest_polar_longitudinal_frequency_cm-1": 863}, "structure": {"cell": {"a": 11.272, "b": 6.344, "c": 5.231}, "sites": [["Na", "4a", 0, 0, 0], ["Tm", "4c", 0.2233, 0.25, 0.4951], ["Ge", "4c", 0.4022, 0.25, 0.0535], ["O", "4c", 0.0468, 0.25, 0.3279], ["O", "4c", 0.3888, 0.25, 0.7248], ["O", "8d", 0.1752, 0.5402, 0.7091]], "relaxed_in": "r²SCAN", "starting_structure": "a calculated one from the Materials Project"}, "ground_state": {"method": "r²SCAN", "program": "our DFT code", "energy_above_hull_meV_per_atom": 0, "magnetic_order_without_4f_moments": "none"}, "notes_on_the_results": {"notes": ["Of the 5.15 that the ions add to the mean permittivity, 0.61 comes from the vibration at 154 cm⁻¹ (kinetic energy 31% Tm, 26% Na, 23% Ge and 20% O). The lowest vibration that adds 0.1 or more is at 110 cm⁻¹ (80% Na and 13% Tm), and adds 0.13. The polar vibrations' mean frequency, weighted by what each adds and taken over inverse squares, is 236 cm⁻¹.", "The lowest optical vibration's kinetic energy is 76% Tm and 15% Ge, and the highest one's 84% O and 16% Ge.", "The structure's symmetry forbids piezoelectricity."]}, "run_times": {"this_property": ["Our DFT code, r²SCAN DFPT Γ-point phonons, permittivity and Born charges with their ground state (28 atoms, 24 k-points, 96-point k-mesh for the field's response in a reduced basis): 9.5 min on 16 vCPUs (AMD EPYC)."]}}